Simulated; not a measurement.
{"step": "TiBr4* → TiBr3* + Br*", "face": "Al₃Ti(110)", "about": "Part of a network of reactions for the thermal atomic layer deposition of Al3Ti on itself. The slab was cut from the crystal at rev-vdW-DF2's lattice (a = 3.833, c = 8.610 Å), and is 8.1 Å thick, with its lowest 57% of atoms held and Al outermost. In rev-vdW-DF2 it had the lowest surface energy of 23 endings of 9 low-index faces that aren't polar, each in its smallest cell, at chemical potentials midway between those of the film's equilibria with its two neighbouring solids. In rev-vdW-DF2's tests of this slab with Cl, CO and an adatom, a finer k-mesh than the energies' moved an energy of adsorption by up to 0.03 eV (1.9%), a wider cell (where the site was the same) by 0.007 eV (0.5%), and more held layers by 0.07 eV (4.5%), where the percentages are of those energies' mean size.", "method": "Plane-wave PAW DFT in our DFT code. rev-vdW-DF2 made the structures and vibrations, from starts that learned potentials proposed, and r²SCAN+rVV10, optB88-vdW and RPBE are single points on those structures. optB88-vdW is close kin to rev-vdW-DF2, so their agreement shows little, and RPBE has no dispersion, so it binds large fragments too weakly. A star marks what is adsorbed. Each fragment is alone in its cell on a clean face, where a film that grows is crowded and rough. Energies are electronic, with no zero-point energy unless they say so. The slab is Al66Ti18, with its lowest 48 atoms held, in a cell of 1.40 nm² by 25 Å, with a dipole correction. Its k-mesh is 2×2 shifted for structures and 3×3 shifted for energies, which are extrapolated from a Gaussian smearing of 0.2 eV. Each energy had a search for lower electronic states. rev-vdW-DF2's also tested for a magnet, and the other methods have spin only where it found one. Wavenumbers are with the slab held still, so by the reduced mass the stretch of a bond to one of its atoms is too low, by up to about half where that atom is much the lighter. Reactants and products are each at their lowest found, and apart, from runs that aren't among those timed here. For a metal complex that any cycle doses, a whole silane, H2, O2, O3 and N2O, that is only among the forms in which it lands from the gas. Free molecules and solids were relaxed in rev-vdW-DF2 too, in cells and meshes of their own, and each method has one cutoff for them and the slab. Atoms count as bonded within 1.22 times the sum of their covalent radii plus 0.1 Å, and hollows of different stacking aren't told apart.", "search": "The learned potential PET-MAD began 18 scans and 40 guesses with the bonds half made, and refined the lowest, which it also tried at 24 other places. Another learned potential climbed from 32 copies of the lowest tops. DFT tried 2 of the lowest paths, and a lower one may exist. Moves between sites and conformers are taken to be faster than the step. One calculator jumped between all these structures, which is the likely cause of any warning on its trajectory's energy.", "known_errors": ["Against 15 barriers of small molecules on Ru, Rh, Ir and NiAl, derived from measurements (three are those of functionals that match molecular beams, one of them RPBE), the mean absolute error was 0.41 eV (46% of the mean size) in rev-vdW-DF2, 0.50 (55%) in r²SCAN+rVV10, 0.35 (39%) in optB88-vdW and 0.16 (18%) in RPBE. On average rev-vdW-DF2 put the 7 from the gas 0.56 eV (77%) too low, the 5 splittings on the surface 0.29 eV (31%) too low and the 3 recombinations 0.28 eV (22%) too high. In rev-vdW-DF2, 29 differences between them of over 0.2 eV (0.87 on average) were 58% off, and 86% had the right sign. So rev-vdW-DF2 missed our pass mark (0.2 eV and 25%, with differences under 50% off and 85% right in sign). RPBE met it. Trends between faces are barely tested. No measured case had a halogen, a precursor or a large ligand, or was on Mo or a silicide.", "In all 26 whole reactions that were checked against tabulated enthalpies (of metal halides, carbonyls and RuO₄), all four methods put the way from the gaseous precursor to the film too far uphill, by a mean 1.6 to 1.9 eV a molecule (47% to 57% of the mean size). Their spread doesn't show this error, and how it's shared among the steps is unknown.", "A random 162 steps were searched again on PET-MAD alone, about three times as hard and from another seed. In rev-vdW-DF2 its top was over 0.1 eV lower (about 14% of a typical barrier) in 24, and that much higher in 11. Only 10 of the lower ones were converged saddles that lead to the products, and those were at most 0.5 eV lower.", "As a test of the program alone, VASP made r²SCAN+rVV10 single points on the same structures for 1099 steps of smaller fragments without spin. Its barriers differed from our DFT code's by a mean 0.004 eV (0.6% of their mean size), and by at most 0.03."], "outcome": "In DFT a rough band between a minimum of the reactants and one of the products showed no saddle above both, so the top is the highest minimum on it.", "top_above_the_reactants_eV": {"rev-vdW-DF2": 0.28, "r²SCAN+rVV10": 0.24, "optB88-vdW": 0.27, "RPBE": 0.21, "range": "0.07 eV, 28% of their mean size (0.04 eV without RPBE)"}, "top_above_the_free_molecule_eV": {"rev-vdW-DF2": -2.02, "r²SCAN+rVV10": -2.23, "optB88-vdW": -2.04, "RPBE": -0.8, "range": "1.43 eV, 81% of their mean size (0.21 eV without RPBE)", "signs": "agree"}, "reaction_energy_eV": {"rev-vdW-DF2": 0.18, "r²SCAN+rVV10": 0.13, "optB88-vdW": 0.18, "RPBE": 0.01, "range": "0.17 eV, 136% of their mean size (0.05 eV without RPBE)", "signs": "too near zero to tell"}, "rates": {"about": "By transition-state theory, at kT/h over the highest in free energy of the top and the two sides, with no tunnelling, diffusion or count of equivalent paths. Where two fragments meet, a constant is per site, and is to be multiplied by both coverages. The adsorbate's atoms vibrate harmonically on a rigid slab, with imaginary modes and those under 50 cm⁻¹ raised to that, which understates the entropy of what is loosely bound.", "°C": [200, 300, 400], "forward": {"rev-vdW-DF2_zero_point_change_to_the_top_eV": -0.01, "rev-vdW-DF2_prefactor_over_the_top_at_300_°C_per_s": "6.4e+13", "log10_rate_constant_per_s": {"rev-vdW-DF2": [10.8, 11.4, 11.9], "r²SCAN+rVV10": [11.2, 11.8, 12.1], "optB88-vdW": [10.9, 11.5, 11.9], "RPBE": [11.6, 12.1, 12.4], "range": [0.8, 0.7, 0.5], "range_without_RPBE": [0.4, 0.4, 0.2]}}, "backward": {"rev-vdW-DF2_zero_point_change_to_the_top_eV": 0.0, "rev-vdW-DF2_prefactor_over_the_top_at_300_°C_per_s": "1.0e+13", "log10_rate_constant_per_s": {"rev-vdW-DF2": [11.9, 12.2, 12.4], "r²SCAN+rVV10": [11.7, 12.0, 12.2], "optB88-vdW": [11.9, 12.2, 12.4], "RPBE": [10.8, 11.3, 11.6], "range": [1.1, 0.9, 0.8], "range_without_RPBE": [0.2, 0.2, 0.2]}}, "from_the_gas": {"about": "Of an ideal gas that is trapped at every collision, and then either leaves or takes this step, on 15 sites a nm².", "collisions_per_site_and_s_at_10_Pa": [4200.0, 3800.0, 3500.0], "log10_chance_per_collision": {"rev-vdW-DF2": [0.0, 0.0, 0.0], "r²SCAN+rVV10": [0.0, 0.0, 0.0], "optB88-vdW": [0.0, 0.0, 0.0], "RPBE": [0.0, 0.0, 0.0], "range": [0.0, 0.0, 0.0], "range_without_RPBE": [0.0, 0.0, 0.0]}}}, "in_rev-vdW-DF2": {"apart": {"TiBr4*": "Ti to 4 Al and 1 Ti; Br to 1 Al (×4)", "TiBr3*": "Ti to 4 Al and 1 Ti; Br to 1 Al (×3)", "Br*": "Br to 2 Al"}, "along_the_path": {"before": {"eV_against_the_top_on_the_structures_mesh": -0.28, "parting_Ti1–Br4_Å": 2.6, "bonded": "Ti to 4 Al and 1 Ti; Br to 1 Al (×4)"}, "top": {"eV_against_the_top_on_the_structures_mesh": 0.0, "parting_Ti1–Br4_Å": 3.72, "bonded": "Ti to 4 Al and 1 Ti; Br to 1 Al (×3); Br to 2 Al"}, "after": {"eV_against_the_top_on_the_structures_mesh": 0.0, "parting_Ti1–Br4_Å": 3.72, "bonded": "Ti to 4 Al and 1 Ti; Br to 1 Al (×3); Br to 2 Al"}}, "at_the_top": {"bonds_to_the_slab_Å": {"Ti1–Ti(s)": [2.71], "Ti1–Al(s)": [2.88, 2.94, 2.99, 3.04], "Br2–Al(s)": [2.56], "Br3–Al(s)": [2.64], "Br4–Al(s)": [2.56, 2.59], "Br5–Al(s)": [2.57]}, "own_bonds_Å": {"Ti1–Br2": 2.56, "Ti1–Br3": 2.5, "Ti1–Br5": 2.56}, "bader_charge_e": -1.69, "bader_charges_e": {"Ti1": 1.13, "Br2": -0.69, "Br3": -0.66, "Br4": -0.78, "Br5": -0.68}, "work_function_eV": {"clean": 4.3, "with_it": 4.58}, "d_band_centre_of_the_bonded_atoms_when_clean_eV": 1.23, "moment_of_the_cell_μB": 0.41, "largest_move_of_a_slab_atom_Å": 0.11, "wavenumbers_cm-1": "18 32 42 54 63 73 82 93 106 110 122 135 214 216 273", "structure_Å": "Ti1 0.00 0.00 1.49; Br2 -1.09 -2.03 2.62; Br3 1.85 1.31 2.53; Br4 2.78 -2.38 2.17; Br5 -1.78 1.53 2.51; Ti(s) 0.07 -0.07 -1.21; Al(s) 1.46 2.10 0.04; Al(s) -1.33 -2.28 0.09; Al(s) -1.32 2.13 0.05; Al(s) 1.42 -2.23 -0.02; Al(s) 4.19 -2.21 0.03"}}, "notes": ["Another path has a saddle in rev-vdW-DF2, at +0.46 eV from this top."], "doubts": ["Some of these results are doubtful; see the notes after them."], "notes_on_the_results": {"doubts": ["TiBr4* has a moment in r²SCAN+rVV10 that differs from rev-vdW-DF2's by over 2 μB, so that energy may include the slab's own magnetism.", "TiBr4* had the program's warning on its electronic state: unconfirmed state.", "TiBr3* has a moment in r²SCAN+rVV10 that differs from rev-vdW-DF2's by over 2 μB, so that energy may include the slab's own magnetism.", "TiBr3* had the program's warning on its electronic state: unconfirmed state.", "The top has a moment in r²SCAN+rVV10 that differs from rev-vdW-DF2's by over 2 μB, so that energy may include the slab's own magnetism."]}, "run_times": ["a search for a fragment's poses with the learned potential PET-MAD (89 atoms): 945 s on 16 vCPUs (Intel Xeon).", "a search for a step's saddles with the learned potential PET-MAD (89 atoms): 1,048 s on 16 vCPUs (Intel Xeon).", "rev-vdW-DF2 search for a saddle and its ends in our DFT code, with the learned potential PET-MAD choosing the steps, 2 runs (89 atoms): 503 to 2,333 s each on 16 vCPUs (Intel Xeon).", "rev-vdW-DF2 relaxation of a slab in our DFT code (84 atoms): 22 s on 16 vCPUs (AMD EPYC).", "rev-vdW-DF2 single point on a slab in our DFT code, with a search for lower electronic states, 3 runs (84 to 89 atoms): 16 to 281 s each on 16 vCPUs (AMD EPYC, Intel Xeon).", "r²SCAN+rVV10 single point on a slab in our DFT code, with a search for lower electronic states, 2 runs (84 to 89 atoms): 87 to 1,206 s each on 16 vCPUs (AMD EPYC, Intel Xeon).", "optB88-vdW single point on a slab in our DFT code, with a search for lower electronic states, 2 runs (84 to 89 atoms): 23 to 193 s each on 16 vCPUs (AMD EPYC).", "RPBE single point on a slab in our DFT code, with a search for lower electronic states, 2 runs (84 to 89 atoms): 21 to 117 s each on 16 vCPUs (AMD EPYC).", "searches for saddles and their ends with a learned potential, and not DFT (89 atoms): 21 s on one shared H100.", "rev-vdW-DF2 force constants of an adsorbate by finite differences in our DFT code (89 atoms): 1,820 s on 16 vCPUs (Intel Xeon)."]}